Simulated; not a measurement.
{"formula": "GaPO4", "space_group": "P3_121", "property": "vacancy", "of": {"defect": "P vacancy", "charge": 0}, "method": {"name": "r²SCAN supercell, relaxed in a fixed cell", "program": "dft", "known_error": "In 25 pure metals the vacancy's energy was 0.3 eV from the measured one on average and up to 1.1 eV off, and five vacancies other than O's in compounds with a gap were 0.2 to 1.1 eV too low; no alloy or metallic compound was checked, and of magnetic compounds only two oxides, whose O vacancies were 0.3 and 0.9 eV too high."}, "notes": ["It is in a supercell of 126 atoms that repeats every 12.1 Å.", "In the compound the chemical potential of P is at most its element's, and wherever it is lower, the vacancy costs less by as much.", "Only the neutral defect was calculated, though in a crystal with a gap a charged one may cost less.", "The remaining notes are on the crystal's structure and ground state.", "The gap in r²SCAN is typically 20 to 30% too narrow, by our tests."], "values": {"formation_energy_with_its_atom_put_in_its_element_eV": 12.87, "the_same_with_no_atom_moved_eV": 16.87, "element_as": "black P (space group Cmce; measured enthalpies usually start from red P or else from white P, which lies higher)", "change_of_net_moment_muB": 1.0}, "structure": {"cell": {"a": 4.904, "c": 11.082}, "sites": [["Ga", "3a", 0.4561, 0, "1/3"], ["P", "3b", 0.4559, 0, "5/6"], ["O", "6c", 0.0886, 0.6808, 0.2746], ["O", "6c", 0.1343, 0.7259, 0.7951]], "relaxed_in": "r²SCAN", "starting_structure": "a measured one from the Crystallography Open Database"}, "ground_state": {"method": "r²SCAN", "program": "dft", "energy_above_hull_meV_per_atom": 0, "magnetic_order": "none"}, "notes_on_the_results": {"notes": ["Relaxing moves the nearest atoms: 4 O by between 0.23 Å inwards and 0.14 Å outwards. That counts only the distance from the site, and the whole move is up to 1.41 Å. The distances that shorten by 0.4 Å or more, to under 3.6 Å, are 2 O–O from 2.49 to 1.39 Å, 2 Ga–O from 4.20 to 2.73 Å, 2 Ga–O from 3.29 to 2.73 Å, 2 O–P from 4.77 to 3.54 Å, 2 O–P from 4.16 to 3.58 Å, 2 O–O from 3.64 to 2.77 Å and 6 more, which may include new bonds. One further O atom moves by 0.7 Å.", "The crystal's gap in r²SCAN is 5.41 eV, and the vacancy leaves 5.0 electrons in it, about 0.6 eV above the valence band (from 0.3 to 0.8 eV in this cell), and 2.0 electrons in it, about 1.4 eV above the valence band, and 1.0 empty states in it, about 2.7 eV above the valence band.", "A learned potential (PET-OMat) gave DFT its first guess. It also pushed the atoms around this vacancy to look for other minima, and the lowest that it reached in that way led DFT to the form that counts. Such a search can miss a still lower one. Six further starting structures for DFT had a new bond or two between the vacancy's anions. Those gave no clearly lower form. Also relaxed: the same site from a starting structure with bonded anions, 0.51 eV higher (its largest move is O's 1.65 Å, its shortest new contact is O–O at 1.38 Å and its highest filled level lies about 1.9 eV above the valence band); the same site from the undistorted crystal, 0.94 eV higher (its largest move is O's 1.01 Å, its shortest new contact is O–O at 1.31 Å and its highest filled level lies about 1.7 eV above the valence band); the same site from a starting structure with bonded anions, 0.97 eV higher (its largest move is O's 0.90 Å, its shortest new contact is O–O at 1.36 Å and its highest filled level lies about 1.6 eV above the valence band)."]}, "run_times": {"this_property": ["The learned potential PET-OMat, relaxations of a supercell with a vacancy (125 atoms, 1 defect position): 4.4 min on 16 vCPUs (AMD EPYC).", "r²SCAN relaxation in a fixed cell, 17 runs (4 k-points): from 54 s (126 atoms, 7 steps) to 4.5 min (125 atoms, spin-polarised, 17 steps) on 16 vCPUs, summing to 33 min.", "r²SCAN single point, 19 runs: from 10 s (18 atoms, 84 k-points) to 2.1 min (125 atoms, 12 k-points, spin-polarised) on 16 vCPUs, summing to 19 min.", "r²SCAN single point (18 atoms, 28 k-points): 14 s on 4 vCPUs (AMD EPYC).", "Together these used 15 vCPU-hours.", "Its runs, timed or not, include those on the perfect crystal, but not any shared ones behind its element's energy."]}}